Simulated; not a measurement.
{"material": "Na(110) on TaSi₂(11−21) (C40 structure)", "family": "metal films on silicides and a germanide", "design": {"metal": "Na(110)", "substrate": "TaSi2(11-21)"}, "interface": "Na(110) on TaSi₂(11−21) (C40 structure)", "metal_structure": "bcc", "model": "A clean film on a clean face, at 0 K. It is strained to a common cell with at least six of its atoms to a layer, and never to a smaller one or a multiple of that, even where the two lattices match, so it usually meets the face at many different sites. The work of adhesion is the work to part them, or twice the metal's surface energy if that is less. The contact angle follows from it by the Young–Dupré equation.", "method": "r²SCAN+rVV10 with PAW at 450 eV, in the DFT code. The learned potential PET-MAD searched for the face's reconstruction and the film's placing, and DFT relaxed the lowest that it found, with the ceramic's lower half held and the film's outer layers rigid. There is no dipole correction. Each material's crystal and surface energy, and an insulator's band edges, were calculated once beforehand, and aren't among this design's timed runs.", "check_against_measurements": {"summary": "No measurement of wetting was found for these crystals, so the values are unchecked. On insulating oxides and halides, the same method's changes were 0.73 J/m² off, against 0.84 for predicting none.", "properties": {}}, "known_limit": "The work to part is the strained film's, while the metal's surface energy is the unstrained one. The contact angle, the cap on the work of adhesion and any interface energy therefore mix the two, and may be biased where the strain changes the film's area by over 5%, as it does in this cell. The size of that bias wasn't calculated.", "warnings": ["To fit the cell, the film is strained by over 7% in one direction, far more than a thick film would hold. The work to part is that strained film's, while the metal's surface energy, which sets the contact angle and caps the work of adhesion, is the unstrained one."], "work_of_adhesion_J_per_m2": 0.53, "work_to_part_J_per_m2": 1.27, "work_to_part_before_sides_relax_J_per_m2": 1.32, "work_to_part_by_PET_MAD_J_per_m2": 1.12, "given_back_as_sides_relax_J_per_m2": {"film": 0.02, "ceramic": 0.03}, "contact_angle_degrees": 0, "metal_surface_energy_J_per_m2": 0.26, "ceramic_surface_energy_mean_of_both_faces_J_per_m2": 2.35, "first_layer_above_highest_ceramic_atom_angstrom": 2.38, "first_layer_to_nearest_ceramic_atom": {"Na–Si": {"least_angstrom": 2.89, "mean_angstrom": 3.07, "film_atoms": 10, "film_atoms_near_the_least": 8, "near_means_within_angstrom": 0.35}, "Na–Ta": {"least_angstrom": 3.16, "mean_angstrom": 3.4, "film_atoms": 10, "film_atoms_near_the_least": 7, "near_means_within_angstrom": 0.35}}, "in_the_top_angstrom_of_a_cell_of_the_bare_face": "6 Si and 3 Ta", "area_angstrom2": 115.2, "film_principal_strains": [0.0186, -0.0974], "angle_as_laid_between_film_shortest_in_plane_bond_and_face_shortest_repeat_degrees": 11.1, "k_mesh": [3, 2, 1], "crystals": ["TaSi₂ is indexed in P6422, with a = 4.767 Å, c = 6.556 Å, as DFT relaxed it. It started from the Crystallography Open Database's entry 1532207, which PET-MAD relaxed first."], "structure_relaxed_by_PET_MAD": {"cell_angstrom": [[8.105, 0.0, 0.0], [-0.304, 14.21, 0.0], [0.0, 0.0, 30.023]], "elements": ["Si", "Si", "Ta", "Ta", "Si", "Si", "Ta", "Ta", "Si", "Si", "Si", "Si", "Si", "Si", "Ta", "Ta", "Si", "Si", "Si", "Si", "Ta", "Ta", "Si", "Si", "Ta", "Ta", "Si", "Si", "Si", "Si", "Si", "Si", "Ta", "Ta", "Si", "Si", "Si", "Si", "Ta", "Ta", "Si", "Si", "Ta", "Ta", "Si", "Si", "Si", "Si", "Si", "Si", "Ta", "Ta", "Si", "Si", "Si", "Si", "Ta", "Ta", "Si", "Si", "Ta", "Ta", "Si", "Si", "Si", "Si", "Si", "Si", "Ta", "Ta", "Si", "Si", "Na", "Na", "Na", "Na", "Na", "Na", "Na", "Na", "Na", "Na", "Na", "Na", "Na", "Na", "Na", "Na", "Na", "Na", "Na", "Na", "Na", "Na", "Na", "Na", "Na", "Na", "Na", "Na", "Na", "Na", "Na", "Na", "Na", "Na", "Na", "Na", "Na", "Na", "Na", "Na"], "positions_angstrom": [[6.675, 4.74, 5.5], [2.47, 11.846, 5.5], [0.03, 2.428, 5.718], [3.931, 9.533, 5.718], [1.453, 0.162, 5.658], [5.353, 7.267, 5.658], [1.06, 5.326, 5.982], [4.961, 12.43, 5.982], [3.996, 0.518, 5.812], [7.897, 7.623, 5.812], [2.499, 3.129, 5.872], [6.399, 10.234, 5.872], [5.675, 2.537, 6.167], [1.47, 9.642, 6.167], [4.274, 4.926, 6.389], [0.069, 12.031, 6.389], [7.098, 0.098, 6.205], [2.894, 7.203, 6.205], [1.434, 1.582, 7.733], [5.334, 8.687, 7.733], [6.715, 6.362, 7.795], [2.51, 13.466, 7.795], [-0.016, 4.035, 7.862], [3.884, 11.14, 7.862], [3.928, 2.273, 8.046], [7.829, 9.378, 8.046], [1.133, 6.946, 8.087], [5.033, 14.051, 8.087], [2.431, 4.708, 8.165], [6.332, 11.813, 8.165], [4.202, 6.522, 8.469], [-0.003, 13.627, 8.469], [7.039, 1.767, 8.523], [2.834, 8.872, 8.523], [5.671, 4.117, 8.577], [1.466, 11.222, 8.577], [0.006, 5.577, 9.966], [3.914, 12.688, 9.964], [1.415, 3.211, 10.024], [5.319, 10.322, 10.041], [2.815, 0.912, 10.042], [6.716, 8.024, 10.06], [2.477, 6.229, 10.437], [6.385, 13.342, 10.442], [3.912, 3.819, 10.395], [7.812, 10.922, 10.417], [5.268, 1.567, 10.356], [1.054, 8.659, 10.371], [7.028, 3.392, 10.691], [2.817, 10.505, 10.671], [5.632, 5.727, 10.8], [1.425, 12.833, 10.774], [0.363, 0.958, 10.848], [4.261, 8.062, 10.829], [2.854, 2.39, 12.205], [6.763, 9.506, 12.285], [4.206, 0.108, 12.154], [-0.032, 7.183, 12.181], [1.398, 4.806, 12.277], [5.324, 11.951, 12.3], [5.334, 3.117, 12.562], [1.163, 10.218, 12.571], [3.884, 5.358, 12.761], [-0.226, 12.475, 12.805], [6.613, 0.785, 12.74], [2.4, 7.873, 12.677], [1.644, 0.288, 12.96], [5.452, 7.41, 12.978], [0.317, 2.592, 12.87], [4.202, 9.73, 12.841], [7.106, 4.958, 13.05], [2.92, 12.103, 12.994], [9.848, 11.395, 15.615], [9.309, 5.686, 15.108], [11.542, 8.352, 15.567], [14.197, 11.332, 15.13], [8.298, 0.055, 15.438], [10.947, 2.847, 15.109], [13.335, 5.612, 15.42], [7.434, 8.458, 15.157], [12.58, -0.036, 15.272], [6.785, 2.876, 15.652], [7.819, 11.425, 18.532], [7.264, 5.676, 18.508], [9.503, 8.58, 18.492], [12.046, 11.366, 18.448], [6.47, 0.066, 18.563], [8.98, 2.846, 18.442], [11.242, 5.752, 18.483], [13.674, 8.506, 18.496], [10.56, -0.047, 18.509], [12.848, 2.885, 18.526], [9.943, 11.385, 21.547], [9.254, 5.701, 21.547], [11.625, 8.543, 21.547], [13.996, 11.385, 21.547], [8.565, 0.017, 21.547], [10.936, 2.859, 21.547], [13.307, 5.701, 21.547], [7.572, 8.543, 21.547], [12.618, 0.017, 21.547], [6.884, 2.859, 21.547], [7.917, 11.385, 24.523], [7.228, 5.701, 24.523], [9.599, 8.543, 24.523], [11.969, 11.385, 24.523], [6.539, 0.017, 24.523], [8.91, 2.859, 24.523], [11.281, 5.701, 24.523], [13.651, 8.543, 24.523], [10.592, 0.017, 24.523], [12.962, 2.859, 24.523]]}, "structure_relaxed_by_DFT": {"cell_angstrom": [[8.105, 0.0, 0.0], [-0.304, 14.21, 0.0], [0.0, 0.0, 30.023]], "elements": ["Si", "Si", "Ta", "Ta", "Si", "Si", "Ta", "Ta", "Si", "Si", "Si", "Si", "Si", "Si", "Ta", "Ta", "Si", "Si", "Si", "Si", "Ta", "Ta", "Si", "Si", "Ta", "Ta", "Si", "Si", "Si", "Si", "Si", "Si", "Ta", "Ta", "Si", "Si", "Si", "Si", "Ta", "Ta", "Si", "Si", "Ta", "Ta", "Si", "Si", "Si", "Si", "Si", "Si", "Ta", "Ta", "Si", "Si", "Si", "Si", "Ta", "Ta", "Si", "Si", "Ta", "Ta", "Si", "Si", "Si", "Si", "Si", "Si", "Ta", "Ta", "Si", "Si", "Na", "Na", "Na", "Na", "Na", "Na", "Na", "Na", "Na", "Na", "Na", "Na", "Na", "Na", "Na", "Na", "Na", "Na", "Na", "Na", "Na", "Na", "Na", "Na", "Na", "Na", "Na", "Na", "Na", "Na", "Na", "Na", "Na", "Na", "Na", "Na", "Na", "Na", "Na", "Na"], "positions_angstrom": [[6.675, 4.74, 5.5], [2.47, 11.846, 5.5], [0.03, 2.428, 5.718], [3.931, 9.533, 5.718], [1.453, 0.162, 5.658], [5.353, 7.267, 5.658], [1.06, 5.326, 5.982], [4.961, 12.43, 5.982], [3.996, 0.518, 5.812], [7.897, 7.623, 5.812], [2.499, 3.129, 5.872], [6.399, 10.234, 5.872], [5.675, 2.537, 6.167], [1.47, 9.642, 6.167], [4.274, 4.926, 6.389], [0.069, 12.031, 6.389], [7.098, 0.098, 6.205], [2.894, 7.203, 6.205], [1.434, 1.582, 7.733], [5.334, 8.687, 7.733], [6.715, 6.362, 7.795], [2.51, 13.466, 7.795], [-0.016, 4.035, 7.862], [3.884, 11.14, 7.862], [3.928, 2.273, 8.046], [7.829, 9.378, 8.046], [1.133, 6.946, 8.087], [5.033, 14.051, 8.087], [2.431, 4.708, 8.165], [6.332, 11.813, 8.165], [4.202, 6.522, 8.469], [-0.003, 13.627, 8.469], [7.039, 1.767, 8.523], [2.834, 8.872, 8.523], [5.671, 4.117, 8.577], [1.466, 11.222, 8.577], [0.002, 5.57, 9.974], [3.907, 12.678, 9.964], [1.415, 3.228, 10.042], [5.315, 10.338, 10.058], [2.829, 0.912, 10.049], [6.73, 8.02, 10.069], [2.467, 6.204, 10.484], [6.37, 13.313, 10.481], [3.924, 3.804, 10.442], [7.822, 10.902, 10.464], [5.265, 1.586, 10.374], [1.053, 8.679, 10.389], [7.02, 3.391, 10.691], [2.806, 10.504, 10.676], [5.634, 5.735, 10.802], [1.426, 12.84, 10.769], [0.368, 0.955, 10.83], [4.27, 8.062, 10.827], [2.857, 2.374, 12.258], [6.759, 9.497, 12.34], [4.206, 0.08, 12.117], [-0.022, 7.162, 12.152], [1.418, 4.775, 12.358], [5.321, 11.934, 12.376], [5.362, 3.075, 12.595], [1.174, 10.178, 12.603], [3.89, 5.341, 12.789], [-0.239, 12.463, 12.817], [6.612, 0.748, 12.719], [2.408, 7.846, 12.67], [1.677, 0.3, 12.915], [5.505, 7.432, 12.946], [0.315, 2.577, 12.853], [4.203, 9.725, 12.831], [7.125, 4.934, 12.975], [2.913, 12.086, 12.933], [9.912, 11.371, 15.614], [9.246, 5.647, 15.174], [11.514, 8.3, 15.544], [14.269, 11.266, 15.151], [8.367, 0.059, 15.438], [10.974, 2.95, 15.092], [13.374, 5.621, 15.414], [7.474, 8.422, 15.161], [12.578, -0.026, 15.263], [6.782, 2.855, 15.66], [7.844, 11.442, 18.496], [7.255, 5.653, 18.495], [9.481, 8.581, 18.45], [12.066, 11.348, 18.414], [6.469, 0.069, 18.489], [8.999, 2.832, 18.366], [11.241, 5.759, 18.434], [13.695, 8.495, 18.415], [10.589, -0.057, 18.471], [12.843, 2.881, 18.477], [9.933, 11.384, 21.518], [9.244, 5.7, 21.518], [11.614, 8.542, 21.518], [13.985, 11.384, 21.518], [8.555, 0.016, 21.518], [10.926, 2.858, 21.518], [13.296, 5.7, 21.518], [7.562, 8.542, 21.518], [12.608, 0.016, 21.518], [6.873, 2.858, 21.518], [7.906, 11.384, 24.494], [7.217, 5.7, 24.494], [9.588, 8.542, 24.494], [11.959, 11.384, 24.494], [6.528, 0.016, 24.494], [8.899, 2.858, 24.494], [11.27, 5.7, 24.494], [13.641, 8.542, 24.494], [10.581, 0.016, 24.494], [12.952, 2.858, 24.494]]}, "work_of_adhesion_is_capped": "The calculated work to part is larger than the metal's own work of cohesion, so the work of adhesion is the latter. The work to part is the interface's, and a margin of under about 0.1 J/m² doesn't settle which would break first.", "run_times": ["search of a film's placings with PET-MAD (112 atoms): 93 s on 16 vCPUs (AMD EPYC).", "r²SCAN+rVV10 relaxation of a slab, 5 runs (40 to 112 atoms): 22 to 142 s each on 16 vCPUs (AMD EPYC, Intel Xeon)."]}